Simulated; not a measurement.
{"formula": "Mn2O3", "space_group": "Pbca", "property": "relaxed structure and ground state", "method": {"name": "r²SCAN", "program": "dft", "in_general": "The crystal is relaxed with density functional theory in a plane-wave PAW code, using r²SCAN, a meta-GGA functional, with spin. DFT starts from a learned potential's guess (PET-MAD or PET-OMat) where that lies near the starting structure, and from the starting structure too where the guess goes far. A few collinear magnetic orders are tried wherever a moment survives, and the relaxation keeps the starting symmetry unless such an order lowers it. All this is at 0 K, for perfectly ordered crystals, without zero-point energy, spin–orbit coupling, a Hubbard U or long-range dispersion forces."}, "values": {"volume_Å3_per_atom": 10.4, "density_g_per_cm3": 5.04, "formation_energy_eV_per_atom": -2.075, "cohesive_energy_eV_per_atom": 5.07, "band_gap_eV": 0.54, "least_direct_gap_eV": 0.54, "magnetic_order": "antiferromagnetic", "net_spin_moment_μB_per_formula_unit": 0.0, "largest_atomic_spin_moment_μB": 3.32}, "structure": {"cell": {"a": 9.385, "b": 9.451, "c": 9.381}, "sites": [["Mn", "4a", 0, 0, 0], ["Mn", "4b", 0, 0, 0.5], ["Mn", "8c", 0.0111, 0.2457, 0.217], ["Mn", "8c", 0.2148, 0.002, 0.7538], ["Mn", "8c", 0.2439, 0.7155, 0.0061], ["O", "8c", 0.0756, 0.6222, 0.1498], ["O", "8c", 0.0841, 0.1264, 0.8596], ["O", "8c", 0.1211, 0.6473, 0.4201], ["O", "8c", 0.1405, 0.1498, 0.5933], ["O", "8c", 0.1441, 0.5812, 0.8797], ["O", "8c", 0.154, 0.0875, 0.1381]], "relaxed_in": "r²SCAN", "starting_structure": "a measured one from the Crystallography Open Database", "before_relaxation": {"space_group": "Pbca", "cell": {"a": 9.405, "b": 9.423, "c": 9.416}, "sites": [["Mn", "4a", 0, 0, 0], ["Mn", "4b", 0, 0, 0.5], ["Mn", "8c", 0.0059, 0.2475, 0.2152], ["Mn", "8c", 0.2147, 0.0013, 0.753], ["Mn", "8c", 0.2456, 0.7149, 0.0046], ["O", "8c", 0.0805, 0.6276, 0.1492], ["O", "8c", 0.0851, 0.1299, 0.8557], ["O", "8c", 0.1241, 0.6469, 0.4196], ["O", "8c", 0.1343, 0.1471, 0.5869], ["O", "8c", 0.1443, 0.5824, 0.8745], ["O", "8c", 0.1503, 0.0847, 0.133]]}}, "measured": ["Measured at an unlisted temperature: a = 9.405 Å, b = 9.423 Å and c = 9.416 Å (Geller, Acta Crystallographica B, 1971; COD 9007520). The relaxed volume is 0.3% smaller. In the measured cell, the relaxed fractional coordinates put every atom within 0.09 Å of its measured place."], "notes_on_the_results": {"notes": ["Relaxed Mn₂O₃: space group Pbca, 80 atoms in the primitive cell, 10.40 Å³ per atom, 5.04 g/cm³", "Neighbours: Mn1 and Mn2 have 6 O at 1.92 to 2.12 Å [MnO₆ octahedron, uneven bonds, angles 83 to 97°]. Mn3 and Mn4 have 6 O at 1.85 to 2.37 Å. Mn5 has 6 O (4 at 1.86 to 1.98 and 2 at 2.26 to 2.28 Å). O1, O2, O3 and O5 have 4 Mn (3 at 1.89 to 2.01 and 1 at 2.26 to 2.37 Å). O4 and O6 have 4 Mn at 1.85 to 2.17 Å. The shortest Mn–Mn distance is 3.05 Å.", "Formation energy: −2.075 eV per atom, from antiferromagnetic δ-Mn (space group Im-3m, lower in r²SCAN than its usual form) and O₂ molecules.", "Cohesive energy: 5.07 eV per atom, from free atoms. The elements' own are Mn 3.23, O 2.84.", "Magnetism: antiferromagnetic, with no net moment. Spins are opposed in all of the Mn3–Mn5 pairs at 3.05 Å and in none of the Mn2–Mn5 pairs at 3.06 Å. The moments within atomic spheres, whose radii are about 0.4 of each atom's shortest bond and so grow with it, are Mn2 ±3.25, Mn1 ±3.32, Mn5 ±3.18, Mn3 ±3.28, Mn4 ±3.14, O3 ±0.05, O4 ±0.08, O6 ±0.07, O2 ±0.05, O1 ±0.04 μB.", "This is the lowest state found from 53 collinear starts. On one structure close to the final one, rougher runs with fewer k-points give the states these energies in meV per Mn, by the share of pairs that are opposed: this order (all of Mn3–Mn5 at 3.05 Å, none of Mn2–Mn5 at 3.06 Å, none of Mn1–Mn4 at 3.07 Å, none of Mn2–Mn3 at 3.53 Å, none of Mn1–Mn5 at 3.53 Å and all of Mn2–Mn4 at 3.54 Å), −18.2; all of Mn3–Mn5 at 3.05 Å, none of Mn2–Mn5 at 3.06 Å, all of Mn1–Mn4 at 3.07 Å, none of Mn2–Mn3 at 3.53 Å, all of Mn1–Mn5 at 3.53 Å and all of Mn2–Mn4 at 3.54 Å, −7.8; all of Mn3–Mn5 at 3.05 Å, none of Mn2–Mn5 at 3.06 Å, all of Mn1–Mn4 at 3.07 Å, all of Mn2–Mn3 at 3.53 Å, none of Mn1–Mn5 at 3.53 Å and none of Mn2–Mn4 at 3.54 Å, −7.3; parallel, 0. With each relaxed and with the full k-points, this state lies 8.8 meV per Mn below parallel spins. The list leaves out further states, from −4.3 up. In the list, the state at 0 is a metal.", "Band gap (r²SCAN): 0.54 eV, direct, at Γ. The valence bands are as high at the zone-boundary point k = (0.5, 0, 0), to within 0.01 eV. Here k is in the reciprocal axes of the conventional cell."]}, "run_times": {"this_calculation": ["The learned potential PET-OMat, first guess at the structure, which DFT may not use (80 atoms): 12 s on 4 vCPUs (Intel Xeon).", "r²SCAN single point, 66 runs (spin-polarised): from 23 s (80 atoms, 3×3×3 k-mesh, light settings) to 3.5 min (80 atoms, 54 k-points) on 16 vCPUs, summing to 61 min.", "r²SCAN relaxation, 14 runs (80 atoms, spin-polarised): from 1.9 min (3×3×3 k-mesh, 8 steps) to 10 min (54 k-points, 2 steps) on 16 vCPUs, summing to 57 min.", "r²SCAN single point with band energies, 2 runs (80 atoms, 54 k-points, spin-polarised): 2.5 min (bands at 47 k-points) and 2.6 min (bands at 10 k-points) on 16 vCPUs.", "Together these used 33 vCPU-hours."]}}